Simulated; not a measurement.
{"formula": "HgP2", "space_group": "P4_32_12", "property": "point defect", "of": {"defect": "N on P's site", "site": ["P", "8b", 0.0181, 0.0192, 0.6257]}, "method": {"name": "HSE06 supercell at one k-point, with the atoms held where r²SCAN left them after a search in PBEsol, and corrected for its size", "program": "VASP 6.6.1, with our DFT code for the band gap and the permittivities, and pydefect 0.10.1 for the correction"}, "notes": ["An electron that might trap itself beside it wasn't sought. Only the nearest neighbours are listed, so longer bonds may be left out.", "The remaining notes are on the crystal's structure and ground state.", "The gap in r²SCAN is typically 20 to 30% too narrow, by our tests."], "caution": "Some of these results are doubtful; see the notes after them.", "values": {"host_band_gap_eV": 1.82, "stable_charges": [0, -2], "further_charges_may_be_stable": true, "transition_levels": [{"charges": "0/-2", "above_valence_band_eV": 1.75, "below_conduction_band_eV": 0.07}]}, "structure": {"cell": {"a": 5.291, "c": 19.747}, "sites": [["Hg", "8b", 0.1294, 0.3486, 0.2047], ["P", "8b", 0.0181, 0.0192, 0.6257], ["P", "8b", 0.1892, 0.708, 0.4343]], "relaxed_in": "r²SCAN", "starting_structure": "a guess, made by putting other elements into another crystal's structure, and relaxing or resizing it with learned potentials"}, "ground_state": {"method": "r²SCAN", "program": "our DFT code", "energy_above_hull_meV_per_atom": 0, "magnetic_order": "none"}, "notes_on_the_results": {"notes": ["Charges from +2 to −2 were calculated, in a supercell of 96 atoms whose images lie 10.6 Å apart. There, at one mean-value k-point, away from Γ, VASP relaxed 19 defect structures with PBEsol, and then, with r²SCAN, the best at each charge that the defect held. A relaxation stops, often at its first step in the second functional, once it is predicted to gain under 4 meV more in the first or 8 meV in the second, and that gain is counted. One that runs out of steps may have up to 50 meV left. The size correction (after Kumagai and Oba) uses a static permittivity of 15.4 to 15.8 by axis. Of two sites it is on the one that is lowest at a charge of 0, by 0.30 eV in PBEsol. Its other charges were started only there, and on another site its levels may differ.", "VASP then ran HSE06 on five of the defect's structures and on the perfect cell, with the atoms held. Those are the states that were stable in r²SCAN or might become so, and the hybrid hasn't tested any other charge. The valence-band top is the perfect cell's highest level, moved by r²SCAN's step from its k-point to the true top, and the gap of 1.8 eV is HSE06's by our DFT code. These values leave out spin–orbit coupling, which hardly changes the ground state's gap.", "A charge of +1 isn't counted, since its last carriers may belong to the host, and stay near the defect only in so small a cell. But it may be a real state of the defect.", "As the Fermi level rises through the gap, the defect's charge seems to go from +1 to 0, then −2. (+1/0) isn't settled, and came out 0.07 eV above the valence-band top and 1.75 eV below the conduction-band bottom. (0/−2) lies 1.75 eV above the valence-band top and 0.07 eV below the conduction-band bottom. It takes more than one electron at once (negative U), and there the charge −1 lies 0.15 eV higher.", "Counting from the valence-band top, the study from r²SCAN's energies, in the same gap, has (0/−2) at 1.63 eV. Not all of that study's levels are settled.", "At a charge of 0, it has 2 P at 1.68 Å, where P had 2 P at 2.17 to 2.21 Å and 2 Hg at 2.61 Å (of which 2 Hg are now 3.08 Å away), and lies 0.3 Å off the site. At a charge of +1, with one unpaired electron and 42% of the atoms' spin on one N and one P, it has 2 P at 1.66 Å, where P had 2 P at 2.17 to 2.21 Å and 2 Hg at 2.61 Å (of which 2 Hg are now 2.95 to 3.55 Å away), and lies 0.6 Å off the site. At a charge of −2, it has 2 P at 1.67 Å and 1 Hg at 2.67 Å, where P had 2 P at 2.17 to 2.21 Å and 2 Hg at 2.61 Å (of which 1 Hg is now 3.09 Å away), and lies 0.7 Å off the site, and one Hg atom has moved 1.2 Å towards the defect's site.", "That near the conduction-band bottom, and at so high a charge, (0/−2) may not lie in the gap at all, given the error of the correction for the cell's size.", "Another form of this crystal is 3 meV per atom lower, so this one may be unstable to a distortion that this supercell can't hold."], "on_the_method": {"known_error": "This sort of defect wasn't checked systematically, but donors' levels deeper than 0.1 eV were 0.3 eV from measured ones on average, and anion vacancies' 0.5 eV."}}, "run_times": {"this_property": ["Our DFT code, r²SCAN single point (24 atoms, 18 k-points): 10 s on 4 vCPUs (AMD EPYC).", "Our DFT code, HSE06 single point with band energies (24 atoms, 36 k-points, bands at 2 k-points): 2.8 min on 32 vCPUs (Intel Xeon).", "Our DFT code, r²SCAN single point with band energies (24 atoms, 36 k-points, bands at 4 k-points): 19 s on 4 vCPUs (AMD EPYC).", "Our DFT code, r²SCAN DFPT Γ-point phonons, permittivity and Born charges with their ground state (24 atoms, 50 k-points, further k-points of its own for the field's response): 3.1 min on 16 vCPUs (AMD EPYC).", "pydefect, finite-size charge corrections, 22 runs: 2 s each on 4 vCPUs, summing to 44 s.", "Its runs, timed or not, include those on the perfect crystal, and the semilocal search for the defect's structures."]}}